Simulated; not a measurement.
{"formula": "Mg2B24C", "space_group": "P-4n2", "property": "surface energy and band edges", "of": {"face": "(1 1 0)", "terminations": ["B, with Mg at 0.08 Å beneath it as cut", "2 B, with 2 B at 0.53 Å and 2 B at 1.01 Å beneath it as cut"]}, "method": {"name": "r²SCAN on a slab, with HSE06 for the band edges that are marked so", "program": "dft", "known_error": "In our tests on ten faces, ionisation energies were on average 0.4 eV off in HSE06 and 0.8 in r²SCAN, and up to 1.1 and 1.7 too low (MgO), and seven faces' affinities 0.3 and 0.4 eV off on average, and up to 0.9 and 1.2; the surface energy is untested."}, "notes": ["The band edges are the crystal's own, and leave out the face's states in the gap, which either side may hold.", "The cut breaks 34.2 B–B (1.73 to 2.08 Å) and 12.5 Mg–B (2.12 to 2.47 Å) bonds per nm², for the two new faces together.", "The slab's two sides differ, so its energy and stress are their means, and any pair of numbers is in the order of the terminations.", "The slab is bare and stoichiometric. A learned potential (PET-OMat) chose its cut and starting positions, from which r²SCAN relaxed it, with its middle held. A reconstruction may have been missed.", "The remaining notes are on the crystal's structure and ground state.", "The gap in r²SCAN is typically 20 to 30% too narrow, by our tests."], "caution": "Some of these results are doubtful; see the notes after them.", "structure": {"cell": {"a": 8.947, "c": 5.077}, "sites": [["Mg", "2a", 0, 0, 0], ["Mg", "2c", 0, 0.5, 0.25], ["B", "8i", 0.0778, 0.2407, 0.9153], ["B", "8i", 0.0797, 0.3252, 0.5985], ["B", "8i", 0.0926, 0.7692, 0.0874], ["B", "8i", 0.0985, 0.6938, 0.4164], ["B", "8i", 0.116, 0.1283, 0.6245], ["B", "8i", 0.2354, 0.2514, 0.4149], ["C", "2b", 0, 0, 0.5]], "relaxed_in": "r²SCAN", "starting_structure": "a calculated one from the Materials Project", "slab": {"atoms": 162, "thickness_A": 19.0, "surface_cell": {"a": 5.08, "b": 12.65, "gamma": 90.0}}}, "values": {"mean_surface_energy_J_per_m2": 3.09, "ionisation_energy_eV": [4.49, 6.69], "electron_affinity_eV": [1.75, 3.95], "ionisation_energy_hse06_eV": [4.86, 7.11], "electron_affinity_hse06_eV": [1.47, 3.72], "filled_surface_states_above_valence_top_eV": 0.73, "empty_surface_states_below_conduction_bottom_eV": 1.38, "mean_tensile_surface_stress_averaged_over_directions_N_per_m": 0.2, "outer_atoms_move_out_from_slab_middle_A": [{"B": -0.41}, {"B": -0.37}]}, "ground_state": {"method": "r²SCAN", "program": "dft", "energy_above_hull_meV_per_atom": 0, "magnetic_order": "none"}, "notes_on_the_results": {"notes": ["The slab has a gap of at most 0.7 eV, because its faces have states of their own or charge passes between them. Moments or a larger reconstruction could widen the gap and lower the energy.", "The face's states suggest that broken B–B bonds are left dangling, and a face that rebonds can have a far lower energy and other band edges.", "Another cut of this face gives 3.11 J/m², as the mean of its two sides."]}, "run_times": {"this_property": ["The learned potential PET-OMat, first guess at the structure, which DFT may not use (54 atoms): 16 s on 4 vCPUs (AMD EPYC).", "The learned potential PET-OMat, screening and relaxations of candidate slabs, 5 runs: from 9 s (at most 128 atoms) to 8.6 min (at most 200 atoms, 4 faces) on 16 vCPUs, summing to 19 min.", "r²SCAN single point, 33 runs: from 16 s (54 atoms, 108 k-points) to 9.7 min (216 atoms, 49 k-points, cell with vacuum) on 16 vCPUs (AMD EPYC), summing to 84 min.", "r²SCAN single point, 3 runs (54 atoms): from 24 s (36 k-points) to 29 s (32 k-points) on 4 vCPUs (AMD EPYC), summing to 80 s.", "r²SCAN relaxation in a fixed cell, 12 runs (cell with vacuum): from 48 s (108 atoms, 8 k-points, 8 steps) to 4.8 min (162 atoms, 24 k-points, 8 steps) on 16 vCPUs (AMD EPYC), summing to 26 min.", "r²SCAN single point with band energies, 3 runs (cell with vacuum): from 1.7 min (162 atoms, 18 k-points, bands at 22 k-points) to 4.7 min (216 atoms, 16 k-points, bands at 20 k-points) on 16 vCPUs (AMD EPYC), summing to 11 min.", "r²SCAN single point with band energies, 2 runs (54 atoms, bands at 1 k-point): 16 s (16 k-points) and 26 s (45 k-points) on 4 vCPUs (AMD EPYC).", "HSE06 single point with band energies (54 atoms, 45 k-points, bands at 1 k-point): 94 s on 16 vCPUs (AMD EPYC).", "HSE06 single point, 3 runs (108 atoms, 8 k-points, cell with vacuum): 30 to 57 min each on 16 vCPUs (AMD EPYC), summing to 2.1 h.", "HSE06 single point, 2 runs (162 atoms, cell with vacuum): 44 min (4 k-points) and 61 min (9 k-points) on 32 vCPUs (AMD EPYC).", "Together these used 127 vCPU-hours.", "These runs were for 6 cuts of its faces together."]}}